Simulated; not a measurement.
{"formula": "ZrTaRu2", "space_group": "Fm-3m", "property": "a calculation that gave no result", "of": {"calculation": "magnetocrystalline anisotropy", "settings": {"functional": "r2SCAN", "self-consistent": false}}, "method": {"name": "magnetocrystalline anisotropy, for the crystal as relaxed in r²SCAN", "program": "dft"}, "caution": "The crystal's structure or ground state is in some doubt; see the notes after the results.", "structure": {"cell": {"a": 6.407}, "sites": [["Zr", "4a", 0, 0, 0], ["Ta", "4b", 0.5, 0.5, 0.5], ["Ru", "8c", 0.25, 0.25, 0.25]], "relaxed_in": "r²SCAN", "starting_structure": "a calculated one from the Alexandria database"}, "ground_state": {"method": "r²SCAN", "program": "dft", "energy_above_hull_meV_per_atom": 57, "magnetic_order": "ferromagnetic", "kind_of_order_is_decided_in_this_method": false}, "notes_on_the_results": {"notes": ["No orbital moments are given, since the spins' response to spin–orbit coupling could not be solved. By its cubic symmetry the crystal has no anisotropy of second order.", "The remaining notes are on the crystal's structure and ground state.", "The magnetic order is undecided, since the lowest states are too close to rank with confidence. DFT often gives a metal weak moments that the real one lacks, so this one's may not be real."]}, "run_times": {"this_calculation": ["r²SCAN single point with force-theorem magnetic anisotropy, stopped by an error (4 atoms, 8×8×8 k-mesh, spin-polarised): 5 s on 16 vCPUs (AMD EPYC)."]}}